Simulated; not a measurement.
{"formula": "BaIrIn4", "space_group": "Pmma", "property": "plasma frequency and Fermi velocity", "method": {"name": "r²SCAN", "program": "The DFT code and BoltzTraP2 26.3.1", "known_error": "In our tests on 28 metals, its plasma frequencies missed the measured ones by 13% in the median and were mostly too high, most of all in the magnets Fe and FeSn, at 1.7 and 2.6 times the measured."}, "notes": ["BoltzTraP2 interpolated the bands from 2040 irreducible k-points. The sums over the Fermi surface are at 300 K, without spin–orbit coupling. The plasma frequency is Drude's, unscreened. All electrons are taken to have one mean free path λ, which isn't calculated. Correlations that make electrons heavier are left out."], "structure": {"cell": {"a": 8.701, "b": 4.41, "c": 8.017}, "sites": [["Ba", "2e", 0.25, 0, 0.3947], ["Ir", "2e", 0.25, 0, 0.819], ["In", "2a", 0, 0, 0], ["In", "2f", 0.25, 0.5, 0.056], ["In", "4j", 0.0696, 0.5, 0.7045]], "relaxed_in": "r²SCAN", "starting_structure": "a measured one from the Crystallography Open Database"}, "values": {"plasma_frequency_eV": 3.34, "rms_fermi_velocity_1e5_m_per_s": 6.26, "resistivity_times_mean_free_path_1e-16_ohm_m2": 28.9, "lowest_plasma_frequency_eV": 2.79, "highest_plasma_frequency_eV": 4.0, "resistivity_times_mean_free_path_along_best_axis_1e-16_ohm_m2": 20.8, "resistivity_times_mean_free_path_along_worst_axis_1e-16_ohm_m2": 40.3}, "ground_state": {"method": "r²SCAN", "program": "dft", "energy_above_hull_meV_per_atom": 2, "magnetic_order": "none"}, "notes_on_the_results": {"notes": ["The plasma frequency is 4.00 eV along b, 3.12 along a and 2.79 along c, with a root mean square of 3.34.", "The resistivity times λ is 20.8 × 10⁻¹⁶ Ω m² along b, 32.4 along a and 40.3 along c, with a harmonic mean of 28.9."]}, "run_times": {"this_property": ["r²SCAN single point with band energies, 10 runs (12 atoms, 160 k-points): from 10 s (bands at 60 k-points) to 82 s (bands at 1,020 k-points) on 16 vCPUs (AMD EPYC), summing to 6.4 min.", "BoltzTraP2, band interpolation and Boltzmann transport, 5 runs (12 atoms, 7 bands): from 4 s (315 irreducible k-points) to 35 s (2,040 irreducible k-points) on 4 vCPUs (AMD EPYC), summing to 56 s.", "Together these used 1.8 vCPU-hours."]}}